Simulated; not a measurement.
{"fragment": "H", "formula": "H", "covered_by": "H*, 8 in the cell, or 4.8 a nm²", "face": "tetragonal MoSi₂(112)", "about": "Part of a network of reactions for the thermal atomic layer deposition of MoSi2 on itself. The slab was cut from the crystal at rev-vdW-DF2's lattice (a = 3.215, c = 7.867 Å), and is 8.3 Å thick, with its lowest 57% of atoms held and Si outermost. In rev-vdW-DF2 it had the lowest surface energy of 19 endings of 9 low-index faces that aren't polar, each in its smallest cell, at chemical potentials midway between those of the film's equilibria with its two neighbouring solids. In rev-vdW-DF2's tests of this slab with Cl, CO and an adatom, a finer k-mesh than the energies' moved an energy of adsorption by up to 0.02 eV (1.8%), a wider cell (where the site was the same) by 0.03 eV (2.3%), and more held layers by 0.09 eV (7.4%), where the percentages are of those energies' mean size. Its outer atoms shift off their symmetric places, in patterns that lie within 0.02 eV a cell of one another. The film is taken to be this form of the crystal, though it may grow in another, or be amorphous.", "method": "Plane-wave PAW DFT in our DFT code. rev-vdW-DF2 made the structures and vibrations, from starts that learned potentials proposed, and r²SCAN+rVV10, optB88-vdW and RPBE are single points on those structures. optB88-vdW is close kin to rev-vdW-DF2, so their agreement shows little. RPBE has no dispersion, so it binds large fragments too weakly, to the slab and to each other. A star marks what is adsorbed. Energies are electronic, with no zero-point energy unless they say so. PET-MAD ran with D3 dispersion. The slab is Mo32Si80, with its lowest 64 atoms held, in a cell of 1.65 nm² by 22.5 Å, with a dipole correction. Its k-mesh is 2×2 shifted for structures and 2×2 shifted for energies, which are extrapolated from a Gaussian smearing of 0.2 eV. Each energy had a search for lower electronic states. rev-vdW-DF2's also tested for a magnet, and the other methods have spin only where it found one. In a bond or a structure the slab's atoms are marked (s) and the layer's (l), and z is from the slab's highest atom under the layer alone. Atoms count as bonded within 1.22 times the sum of their covalent radii plus 0.1 Å, and hollows of different stacking aren't told apart. Wavenumbers are with the slab held still, so by the reduced mass the stretch of a bond to one of its atoms is too low, by up to about half where that atom is much the lighter. The layer is held still too, so the stretch of a heavy atom's bond to one of its light atoms can be several times too low. The layer's copies are spectators, and whatever the equation names is added to them. Every structure has that same count, which stay whole on the slab but are arranged anew, and its energy is taken against the layer alone, as its own search arranged it, which needn't be the lowest way. What is added can squeeze the spectators into the rest of a small cell, which can cost more than on a wide face at this coverage. Only a metal atom that is added, bare or in a complex, may bond to spectators, and not if one of its ligands is their like. Any other bond to one counts as another species, and so as another step. Whether such a layer would form, or last at a process's temperature, isn't tested here.", "the_layer_alone_in_rev-vdW-DF2": {"copies_by_their_bonds": {"H to 1 Si": 7, "H to 1 Mo and 1 Si": 1}}, "known_errors": ["Against 9 binding energies of H, O and small molecules on Ru, Rh and Ir, derived from measurements, the mean absolute error was 0.33 eV (29% of the mean size) in rev-vdW-DF2, 0.49 (43%) in r²SCAN+rVV10, 0.33 (29%) in optB88-vdW and 0.29 (25%) in RPBE. In rev-vdW-DF2, all of them were too strong. RPBE's error is mostly that of NH₃ and two alkanes, which it binds too weakly or not at all. In rev-vdW-DF2, 7 differences between them of over 0.2 eV (0.61 on average) were 25% off, and 100% had the right sign. So rev-vdW-DF2 missed our pass mark (0.2 eV and 25%, with differences under 50% off and 85% right in sign). Trends between faces are barely tested. No measured case had a halogen, a precursor or a large ligand, or was on Mo or a compound.", "That check is of clean faces. Among spectators only two values were checked, water's binding among O on Ru and CO's barrier to burning among O on Rh (with 0.44 of a layer, against the measured 0.5), and the mean absolute error was 0.18 eV (20% of the mean size) in rev-vdW-DF2, 0.33 (37%) in r²SCAN+rVV10, 0.18 (21%) in optB88-vdW and 0.27 (30%) in RPBE. These are too few for a pass.", "A lower arrangement may exist. A fragment that is no step's reactant has seldom had such a start.", "Of 161 random states and tops on covered faces, a search twice as long from another seed found one lower by over 0.1 eV for 29 (18%), by 1.12 eV at most, and only a higher one for 25. It found one for 1 of the 2 that had none.", "In 14 random cases with no spin in the narrower cells, VASP's r²SCAN+rVV10 gave the saddles' heights over their two ends within 0.008 eV of this program's on average (1.0% of their mean size), and 0.04 eV at worst."], "search": "The learned potential PET-MAD relaxed 72 starts, and then 32 changes to the lowest. Some were set aside, as a spectator rose out of contact with the slab (8 starts). Another learned potential relaxed the lowest again. DFT relaxed 5 of the proposed structures.", "reaction": "0.5 H2(g) → H*", "its_energy_eV": {"covered": {"rev-vdW-DF2": -0.27, "r²SCAN+rVV10": -0.35, "optB88-vdW": -0.23, "RPBE": -0.15, "range": "0.20 eV, 80% of their mean size (0.12 eV without RPBE)", "signs": "agree"}, "clean": {"rev-vdW-DF2": -0.52, "r²SCAN+rVV10": -0.62, "optB88-vdW": -0.54, "RPBE": -0.47}}, "rise_from_the_clean_face_eV": {"rev-vdW-DF2": 0.25, "r²SCAN+rVV10": 0.27, "optB88-vdW": 0.31, "RPBE": 0.32, "range": "0.07 eV, 24% of their mean size (0.06 eV without RPBE)", "signs": "agree"}, "in_rev-vdW-DF2": {"bonded": "H to 1 Mo and 1 Si", "bonded_on_the_clean_face": "H to 1 Si", "bonds_to_the_slab_Å": {"H1–Mo(s)": [1.76], "H1–Si(s)": [1.87]}, "bader_charge_e": -0.35, "work_function_eV": {"the_layer_alone": 4.91, "with_it": 4.88}, "wavenumbers_cm-1": "393 677 1726", "to_the_nearest_spectators_Å": ["H1–H(l) 2.21", "H1–H(l) 2.93", "H1–H(l) 4.50"], "structure_Å": "H1 0.00 0.00 0.41; Mo(s) -0.23 -0.41 -1.28; Si(s) 1.54 0.97 0.00; H(l) 1.60 1.08 1.50; H(l) -1.95 -1.91 1.49; H(l) 3.35 3.00 0.43"}, "notes": ["Some of the clean face's values are from a cell of another width."], "run_times": ["a search for a fragment's layers with the learned potential PET-MAD (151 atoms): 2,622 s on 16 vCPUs (AMD EPYC).", "anneals by molecular dynamics, and relaxations with a learned potential, and not DFT (120 atoms): 87 s on one shared H100.", "relaxations with a learned potential, and not DFT, 2 runs (120 to 121 atoms): 1 to 2 s each on one shared H100.", "rev-vdW-DF2 relaxation of a slab in our DFT code, 10 runs (120 to 121 atoms): 81 to 172 s each on 16 vCPUs (AMD EPYC, Intel Xeon).", "rev-vdW-DF2 single point on a slab in our DFT code, with a search for lower electronic states, 4 runs (120 to 121 atoms): 39 to 256 s each on 16 vCPUs (AMD EPYC, Intel Xeon).", "a search for a fragment's poses with the learned potential PET-MAD (113 atoms): 152 s on 16 vCPUs (Intel Xeon).", "a search for a fragment's poses among spectators with the learned potential PET-MAD (121 atoms): 275 s on 16 vCPUs (AMD EPYC).", "r²SCAN+rVV10 single point on a slab in our DFT code, with a search for lower electronic states, 2 runs (120 to 121 atoms): 144 to 169 s each on 16 vCPUs (Intel Xeon).", "optB88-vdW single point on a slab in our DFT code, with a search for lower electronic states, 2 runs (120 to 121 atoms): 45 to 46 s each on 16 vCPUs (AMD EPYC, Intel Xeon).", "RPBE single point on a slab in our DFT code, with a search for lower electronic states, 2 runs (120 to 121 atoms): 21 to 25 s each on 16 vCPUs (AMD EPYC).", "rev-vdW-DF2 force constants of an adsorbate by finite differences in our DFT code (121 atoms): 339 s on 16 vCPUs (Intel Xeon)."]}